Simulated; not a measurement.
{"series": "XPS lines: A vacancy of O at the interface, for amorphous SiO₂ between electrodes, by the electrode", "what_changes": "the electrode. The atom with the hole differs too, as each member says", "about": "These values are gathered from the members' own records, and the series may have further members that aren't given here. A pair of members is compared in the methods that have both. The methods disagree on it if two put it in opposite orders, each by more than any stated margin, and it's otherwise too close to tell if one is within that margin. Signs are counted likewise. A percentage is null where the mean size is within the margin. Agreement between methods doesn't show that they're right.", "quantities": [{"quantity": "the change that the defect makes in an atom's O 1s binding energy, in eV", "methods_and_checks": ["XPS binding energies by ΔSCF in VASP 6.6.1, with plane waves to 420 eV and PAW potentials, in the meta-GGA r²SCAN, the meta-GGA LAK and the GGA PBEsol, each self-consistent. A binding energy is the total energy with one core electron taken from one atom, less the ground state's, with the atoms held. The valence electrons relax about the hole. The hole is spherical and has no spin, and the other core electrons are frozen, so there are no multiplets, spin–orbit splittings, satellites or widths. The structures were relaxed beforehand in our DFT code's r²SCAN. The runs have the one k-point (¼, ¼, 0), 0.2 eV of Gaussian smearing and no spin. The electron goes to the Fermi level, so the cell stays neutral. The hole's periodic images are removed by this study's own model of a Gaussian charge between grounded plates, with the oxide's calculated optical permittivity. The metal's electrons screen the hole, partly on its own atom, whose gain is counted in the bands within about 1 eV of the Fermi level. Holes are made only in the metal and within about 5.5 Å of it, since in so small a cell a further one and its images can pull the oxide's conduction band down to the Fermi level. The defect has the lowest form that a search found near its site, from starts that were built by rule or proposed by learned potentials. It's named as it was built, and its bonds show what it became. Only a few of the added and near atoms have a hole. Most near ones were picked for a bond to an added atom or for the largest change of their potential in our DFT code, so they aren't typical. The Fermi level sets its charge. Its own images are removed by that model too, with the static permittivity and a charge that is fitted to the far atoms' levels. Each binding energy is calculated as a difference from the same line in a gas, and put on an absolute scale by the measured O 1s at 539.9 eV in H₂O (as given in Huang, J. Chem. Theory Comput., 20, 7990, 2024). A shift uses no measured value. Against measurements, this study's HSE06 values (r²SCAN's at metals) were off on average by 0.32 eV (28.4%) in 55 shifts of atoms at interfaces or defects (with the right sign in 50 of the 51 of 0.3 eV or more), 0.33 eV (12.1%) in 16 shifts between layers (with the right sign in 16 of the 16 of 0.3 eV or more) and 0.42 eV (42% of a typical shift of 1 eV) in 38 lines counted from another element's or from a metal's Fermi level. Our marks are 25% with nine right signs in ten for each of the first two groups, and 0.5 eV for the third. By those, the first misses. Without GeO₂'s values, whose miss led us to change Ge's PAW file, the first group was 0.29 eV (26.6%) off, and the first misses. 49 more measured values have no calculated one. A measured peak's assignment to a bonding is itself often inferred, and some were measured on another shell, as Ga's and Ge's 3d. Of the shifts in the first two groups, O's 12 were 0.50 eV (32.1%) off. As a test of the frozen core, HSE06's shifts between gas molecules were set against all-electron ΔSCF in PySCF: O 1s was, on average over 15 shifts, 0.02 eV (1%) off. Each value is one atom's, in one small model, and atoms of one bonding differ by a few tenths of an eV in a glass. The core is frozen but for the hole."], "members": [{"member": "TiN(001) with 1.7 more O per nm²: a vacancy of O (built at O150), 1.9 Å into the amorphous SiO₂ from the electrode's outer plane at interface 2: O266, 2.4 Å from the defect's centre, with bonds to two Si", "r²SCAN": -0.83, "LAK": -0.82, "PBEsol": -0.81}, {"member": "TiN(001) with 1.7 more O per nm²: a vacancy of O (built at O241), 2.0 Å into the amorphous SiO₂ from the electrode's outer plane at interface 1: O171, 2.3 Å from the defect's centre, with bonds to two Si and one Ti", "r²SCAN": -0.28, "LAK": -0.29, "PBEsol": -0.28}, {"member": "TiN(001) with 1.7 more O per nm²: a vacancy of O (built at O241), 2.0 Å into the amorphous SiO₂ from the electrode's outer plane at interface 1: O176, 2.4 Å from the defect's centre, with bonds to one Si and one Ti", "r²SCAN": -0.15, "LAK": -0.16, "PBEsol": -0.14}, {"member": "W(110) with 1.8 more O per nm²: a vacancy of O (built at O209), 1.7 Å into the amorphous SiO₂ from the electrode's outer plane at interface 2: O128, 2.4 Å from the defect's centre, with bonds to two Si", "r²SCAN": -0.8, "LAK": -0.82, "PBEsol": -0.77}, {"member": "W(110) with 1.8 more O per nm²: a vacancy of O (built at O209), 1.7 Å into the amorphous SiO₂ from the electrode's outer plane at interface 2: O171, 1.9 Å from the defect's centre, with bonds to two Si", "r²SCAN": -0.72, "LAK": -0.72, "PBEsol": -0.69}], "agreement": {"margin": 0.1, "all methods": {"on_each_member's_sign": {"agree": 5, "disagree": 0}, "on_each_pair's_order": {"agree": 7, "disagree": 0, "too_close_to_tell": 3}}, "LAK against r²SCAN": {"on_each_member's_sign": {"agree": 5, "disagree": 0}, "on_each_pair's_order": {"agree": 7, "disagree": 0, "too_close_to_tell": 3}, "mean_difference": -0.006, "mean_absolute_difference_as_percent_of_the_mean_size": 1.8, "mean_absolute_difference_in_changes_between_members_as_percent_of_their_mean_size": 3.7}, "PBEsol against r²SCAN": {"on_each_member's_sign": {"agree": 5, "disagree": 0}, "on_each_pair's_order": {"agree": 8, "disagree": 0, "too_close_to_tell": 2}, "mean_difference": 0.018, "mean_absolute_difference_as_percent_of_the_mean_size": 3.2, "mean_absolute_difference_in_changes_between_members_as_percent_of_their_mean_size": 4.3}}}, {"quantity": "the change that the defect makes in an atom's Si 2p binding energy, in eV", "methods_and_checks": ["XPS binding energies by ΔSCF in VASP 6.6.1, with plane waves to 420 eV and PAW potentials, in the meta-GGA r²SCAN, the meta-GGA LAK and the GGA PBEsol, each self-consistent. A binding energy is the total energy with one core electron taken from one atom, less the ground state's, with the atoms held. The valence electrons relax about the hole. The hole is spherical and has no spin, and the other core electrons are frozen, so there are no multiplets, spin–orbit splittings, satellites or widths. The structures were relaxed beforehand in our DFT code's r²SCAN. The runs have the one k-point (¼, ¼, 0), 0.2 eV of Gaussian smearing and no spin. The electron goes to the Fermi level, so the cell stays neutral. The hole's periodic images are removed by this study's own model of a Gaussian charge between grounded plates, with the oxide's calculated optical permittivity. The metal's electrons screen the hole, partly on its own atom, whose gain is counted in the bands within about 1 eV of the Fermi level. Holes are made only in the metal and within about 5.5 Å of it, since in so small a cell a further one and its images can pull the oxide's conduction band down to the Fermi level. The defect has the lowest form that a search found near its site, from starts that were built by rule or proposed by learned potentials. It's named as it was built, and its bonds show what it became. Only a few of the added and near atoms have a hole. Most near ones were picked for a bond to an added atom or for the largest change of their potential in our DFT code, so they aren't typical. The Fermi level sets its charge. Its own images are removed by that model too, with the static permittivity and a charge that is fitted to the far atoms' levels. Each binding energy is calculated as a difference from the same line in a gas, and put on an absolute scale by the measured Si 2p at 107.3 eV in SiH₄ (as given in Ozaki, arXiv:1607.05544, 2016). A shift uses no measured value. Against measurements, this study's HSE06 values (r²SCAN's at metals) were off on average by 0.32 eV (28.4%) in 55 shifts of atoms at interfaces or defects (with the right sign in 50 of the 51 of 0.3 eV or more), 0.33 eV (12.1%) in 16 shifts between layers (with the right sign in 16 of the 16 of 0.3 eV or more) and 0.42 eV (42% of a typical shift of 1 eV) in 38 lines counted from another element's or from a metal's Fermi level. Our marks are 25% with nine right signs in ten for each of the first two groups, and 0.5 eV for the third. By those, the first misses. Without GeO₂'s values, whose miss led us to change Ge's PAW file, the first group was 0.29 eV (26.6%) off, and the first misses. 49 more measured values have no calculated one. A measured peak's assignment to a bonding is itself often inferred, and some were measured on another shell, as Ga's and Ge's 3d. Of the shifts in the first two groups, Si's 36 were 0.20 eV (10.8%) off. As a test of the frozen core, HSE06's shifts between gas molecules were set against all-electron ΔSCF in PySCF: Si 2p was, on average over 5 shifts, 0.26 eV (12%) too large. Each value is one atom's, in one small model, and atoms of one bonding differ by a few tenths of an eV in a glass. The core is frozen but for the hole."], "members": [{"member": "TiN(001) with 1.7 more O per nm²: a vacancy of O (built at O150), 1.9 Å into the amorphous SiO₂ from the electrode's outer plane at interface 2: Si205, 1.2 Å from the defect's centre, with bonds to three O and one Ti", "r²SCAN": -1.48, "LAK": -1.52, "PBEsol": -1.29}, {"member": "TiN(001) with 1.7 more O per nm²: a vacancy of O (built at O241), 2.0 Å into the amorphous SiO₂ from the electrode's outer plane at interface 1: Si259, 1.4 Å from the defect's centre, with bonds to two O, one N and one Si", "r²SCAN": -0.79, "LAK": -0.8, "PBEsol": -0.68}, {"member": "W(110) with 1.8 more O per nm²: a vacancy of O (built at O209), 1.7 Å into the amorphous SiO₂ from the electrode's outer plane at interface 2: Si185, 1.1 Å from the defect's centre, with bonds to three O and two W", "note": "In PBEsol the far atoms' levels show under 40% of the charge of the hole on Si185 in the clean stack, so its line is less sure.", "r²SCAN": -1.31, "LAK": -1.35, "PBEsol": -1.13}], "agreement": {"margin": 0.1, "all methods": {"on_each_member's_sign": {"agree": 3, "disagree": 0}, "on_each_pair's_order": {"agree": 3, "disagree": 0}}, "LAK against r²SCAN": {"on_each_member's_sign": {"agree": 3, "disagree": 0}, "on_each_pair's_order": {"agree": 3, "disagree": 0}, "mean_difference": -0.03, "mean_absolute_difference_as_percent_of_the_mean_size": 2.5, "mean_absolute_difference_in_changes_between_members_as_percent_of_their_mean_size": 4.3}, "PBEsol against r²SCAN": {"on_each_member's_sign": {"agree": 3, "disagree": 0}, "on_each_pair's_order": {"agree": 3, "disagree": 0}, "mean_difference": 0.16, "mean_absolute_difference_as_percent_of_the_mean_size": 13.4, "mean_absolute_difference_in_changes_between_members_as_percent_of_their_mean_size": 11.6}}}, {"quantity": "the change that the defect makes in an atom's Ti 2p binding energy, in eV", "methods_and_checks": ["XPS binding energies by ΔSCF in VASP 6.6.1, with plane waves to 420 eV and PAW potentials, in the meta-GGA r²SCAN, the meta-GGA LAK and the GGA PBEsol, each self-consistent. A binding energy is the total energy with one core electron taken from one atom, less the ground state's, with the atoms held. The valence electrons relax about the hole. The hole is spherical and has no spin, and the other core electrons are frozen, so there are no multiplets, spin–orbit splittings, satellites or widths. The structures were relaxed beforehand in our DFT code's r²SCAN. The runs have the one k-point (¼, ¼, 0), 0.2 eV of Gaussian smearing and no spin. The electron goes to the Fermi level, so the cell stays neutral. The hole's periodic images are removed by this study's own model of a Gaussian charge between grounded plates, with the oxide's calculated optical permittivity. The metal's electrons screen the hole, partly on its own atom, whose gain is counted in the bands within about 1 eV of the Fermi level. Holes are made only in the metal and within about 5.5 Å of it, since in so small a cell a further one and its images can pull the oxide's conduction band down to the Fermi level. The defect has the lowest form that a search found near its site, from starts that were built by rule or proposed by learned potentials. It's named as it was built, and its bonds show what it became. Only a few of the added and near atoms have a hole. Most near ones were picked for a bond to an added atom or for the largest change of their potential in our DFT code, so they aren't typical. The Fermi level sets its charge. Its own images are removed by that model too, with the static permittivity and a charge that is fitted to the far atoms' levels. Each binding energy is calculated as a difference from the same line in a gas, and put on an absolute scale by the measured Ti 2p₃/₂ at 465.4 eV in TiCl₄ (as given in Kahk, Faraday Discuss., 236, 364, 2022). A shift uses no measured value. Against measurements, this study's HSE06 values (r²SCAN's at metals) were off on average by 0.32 eV (28.4%) in 55 shifts of atoms at interfaces or defects (with the right sign in 50 of the 51 of 0.3 eV or more), 0.33 eV (12.1%) in 16 shifts between layers (with the right sign in 16 of the 16 of 0.3 eV or more) and 0.42 eV (42% of a typical shift of 1 eV) in 38 lines counted from another element's or from a metal's Fermi level. Our marks are 25% with nine right signs in ten for each of the first two groups, and 0.5 eV for the third. By those, the first misses. Without GeO₂'s values, whose miss led us to change Ge's PAW file, the first group was 0.29 eV (26.6%) off, and the first misses. 49 more measured values have no calculated one. A measured peak's assignment to a bonding is itself often inferred, and some were measured on another shell, as Ga's and Ge's 3d. As a test of the frozen core, HSE06's shifts between gas molecules were set against all-electron ΔSCF in PySCF: Ti 2p was, in one shift, 0.29 eV (7%) too large. Each value is one atom's, in one small model, and atoms of one bonding differ by a few tenths of an eV in a glass. The core is frozen but for the hole."], "members": [{"member": "TiN(001) with 1.7 more O per nm²: a vacancy of O (built at O150), 1.9 Å into the amorphous SiO₂ from the electrode's outer plane at interface 2: Ti5, 1.9 Å from the defect's centre, with bonds to five N and one Si", "r²SCAN": -0.43, "LAK": -0.42, "PBEsol": -0.43}, {"member": "TiN(001) with 1.7 more O per nm²: a vacancy of O (built at O241), 2.0 Å into the amorphous SiO₂ from the electrode's outer plane at interface 1: Ti116, 2.2 Å from the defect's centre, with bonds to five N and one Si", "r²SCAN": -0.14, "LAK": -0.15, "PBEsol": -0.14}], "agreement": {"margin": 0.1, "all methods": {"on_each_member's_sign": {"agree": 2, "disagree": 0}, "on_each_pair's_order": {"agree": 1, "disagree": 0}}, "LAK against r²SCAN": {"on_each_member's_sign": {"agree": 2, "disagree": 0}, "on_each_pair's_order": {"agree": 1, "disagree": 0}, "mean_difference": 0.0, "mean_absolute_difference_as_percent_of_the_mean_size": 3.5, "mean_absolute_difference_in_changes_between_members_as_percent_of_their_mean_size": 6.9}, "PBEsol against r²SCAN": {"on_each_member's_sign": {"agree": 2, "disagree": 0}, "on_each_pair's_order": {"agree": 1, "disagree": 0}, "mean_difference": 0.0, "mean_absolute_difference_as_percent_of_the_mean_size": 0.0, "mean_absolute_difference_in_changes_between_members_as_percent_of_their_mean_size": 0.0}}}]}